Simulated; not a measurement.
{"kind": "the pinning of a ferroelectric domain wall by a point defect", "material": "LiTaO₃", "phase": "the lithium niobate structure (R3c, on hexagonal axes), whose non-polar parent is R-3c", "condition": "on its own relaxed lattice", "wall": "180° wall on (11-20), the Y wall", "defect": "Nb in place of Ta, neutral", "site": "at (0, 0, 0) of the non-polar parent's rhombohedral cell", "method": "Plane-wave PAW DFT at 0 K, with no applied field and no zero-point energy, in our DFT code, whose builds are named with the runs below. The main method is r²SCAN+rVV10, on whose forces the structures were relaxed. The periodic cell has 220 sites and two walls, and is 28 Å long. Its vectors are held at the clean cell's, midway through a step. The defect repeats every 8.9 Å along the wall, one to 81 Å², and every energy is for that area. One wall was put at 4 places, 2.6 Å apart. At each, the defect began on its own site, wherever the switching had carried that, and its diffusion wasn't searched. Deep in a domain the defect lies 9.0 Å or more from either wall. Each time DFT relaxed it, the learned potential PET-MAD then relaxed 11 shaken copies, and DFT tried the lowest other forms that it found, and those from the wall's other places, if any. A wall's stated distance leaves out any slide or lean of under a fifth of a step. At its lowest place, the host's moves and any empty site count from a clean cell whose wall lies only about there, which can shift them by 0.1 Å or more. A climbing elastic band joins each place to the next. It began on the clean wall's path, and on another too where PET-MAD found a lower one from other orders of the moving rows. The values in r²SCAN, PBEsol, LDA and HSE06 are single points on the main method's structures, stretched to each one's own lattice, which tend to agree better than separate relaxations would. Our DFT code's energies are on a shifted 2×2×1 k-mesh, at a cutoff of 540 eV (510 in HSE06). Its search for lower electronic states was on for each of those points, which were closed shells, without spin.", "numerical_checks": "For 55 cases in AlN, GaN and ZnO, a cell of 1.5 or 2 times the area, with longer columns, changed 54 bindings by 0.012 eV on average (7% of their mean size, and 0.15 eV at most, though some under 0.04 eV rose by half or more), and one by 0.22 eV, or 46% (GaN's N vacancy with a charge of +3, which took another form in the wider cell). But the barrier through the defect, less the clean wall's, fell in 46 of the 47 that have one, on average by about 100% of its mean size, and in nine enough to change its sign. For three defects in PbTiO₃, at 2.25 times the area, those two changes were 27% and 87%. For six at HfO₂'s Pbca wall, at twice the area, they were 7% and 104%, and for a charged vacancy the second changed sign. At another of HfO₂'s (010) walls three bindings fell by 8 to 38%, most for a charged vacancy that had held the wall partway through a step. So barriers, and such bindings, hold only for the cell that is named. Other walls of fluorites, and the niobates, hadn't been compared so. In 16 cases VASP's bindings on the same structures differed by 4% on average. Three times as many shaken copies changed none of 15 defects in AlN, HfO₂ and PbTiO₃ by over 1 meV, but shakes can miss a lower form altogether. Only fluorites can have had such starts, and the method says if they did. ", "series": ["The 180° wall on (11-20), the Y wall, in LiTaO₃, on its own relaxed lattice, with a defect at (0, 0, 0) of the non-polar parent's rhombohedral cell, in a supercell of 220 sites, changing the defect"], "lab_check": "No measured barrier or binding energy was found, nor any directly measured wall energy, so those are unchecked. The main method met all three marks on walls' structure, which were set beforehand. Across LiNbO₃'s Y wall Nb's shift changes by 55.5 pm, against an imaged 55 (1% more), and goes from −90% to +90% in 4.8 Å, against 2.6 to 5.2 (arXiv:1807.06525). The Y wall is 11% lower than the X wall, and is the one that real domains favour (as quoted in arXiv:1611.02059).", "frame": "The wall lies in the xy plane, with the domain A above it and B below, and a step moves it upwards, so that B grows. From the non-polar parent, A's cations are shifted against its anions towards +x, and B's towards −x, and at a 90° wall both towards +z as well. A row is a line of atoms along x.", "meanings": "The binding energy is how far the lowest of the wall's places lies below the defect deep in the domain that it prefers. It's about zero or negative for a defect that repels the wall. The highest climb is the largest rise from any place to a later one as the wall passes, where steps beyond those calculated are taken to have the clean barrier.", "binding_energy_eV": {"r²SCAN+rVV10": -0.008, "r²SCAN": -0.008, "PBEsol": -0.007, "LDA": -0.006, "HSE06": -0.008}, "energy_deep_in_B_less_that_deep_in_A_eV": {"r²SCAN+rVV10": 0.0, "r²SCAN": 0.0, "PBEsol": -0.001, "LDA": 0.0, "HSE06": -0.001}, "clean_wall's_barrier_eV": {"r²SCAN+rVV10": 0.13, "r²SCAN": 0.116, "PBEsol": 0.105, "LDA": 0.126, "HSE06": 0.099}, "barrier_of_the_step_through_the_defect_upwards_and_downwards_eV": {"r²SCAN+rVV10": [0.142, 0.142], "r²SCAN": [0.13, 0.129], "PBEsol": [0.116, 0.116], "LDA": [0.131, 0.131], "HSE06": [0.115, 0.115]}, "highest_climb_to_pass_the_defect_upwards_and_downwards_eV": {"r²SCAN+rVV10": [0.173, 0.173], "r²SCAN": [0.16, 0.16], "PBEsol": [0.139, 0.139], "LDA": [0.151, 0.151], "HSE06": [0.148, 0.148]}, "agreement": "Every method puts the defect's binding energy to the wall within 0.02 of zero. Every method puts the barrier of the step through the defect, as the mean of its two directions, less the clean wall's within 0.02 of zero. The methods agree on the sign of the highest climb to pass the defect, in the harder direction, less the clean wall's barrier, and span 50% of the largest value.", "as_the_wall_passes": {"states": ["defect deep in A", "wall 3.9 Å below the defect", "top of band 1", "wall 1.3 Å below the defect", "top of band 2", "wall 1.3 Å above the defect", "top of band 3", "wall 3.8 Å above the defect", "defect deep in B"], "energies_eV": {"r²SCAN+rVV10": [0.0, 0.008, 0.159, 0.031, 0.173, 0.031, 0.158, 0.009, 0.0], "r²SCAN": [0.0, 0.009, 0.145, 0.03, 0.16, 0.03, 0.145, 0.008, 0.0], "PBEsol": [0.0, 0.007, 0.128, 0.023, 0.139, 0.023, 0.129, 0.006, -0.001], "LDA": [0.0, 0.006, 0.144, 0.02, 0.151, 0.02, 0.144, 0.006, 0.0], "HSE06": [0.0, 0.009, 0.128, 0.032, 0.148, 0.032, 0.129, 0.007, -0.001]}}, "in_r²SCAN+rVV10": {"clean_wall_energy_mJ_per_m2": 84, "single_domain": {"lattice_Å": {"a": 5.117, "c": 13.766}, "change_of_polarisation_as_the_wall_passes_by_Berry_phases_µC_per_cm2": 121.4}, "deep_in_A": {"Nb in place of Ta": {"distances_to_the_nearest_counter_ions_Å": [1.9, 1.9, 1.9, 2.09, 2.09, 2.09], "Bader_charge": 2.9}, "furthest_move_of_a_host_atom": "Li, by 0.03 Å"}, "deep_in_B": {"Nb in place of Ta": {"distances_to_the_nearest_counter_ions_Å": [1.9, 1.9, 1.9, 2.09, 2.09, 2.09], "Bader_charge": 2.9}, "furthest_move_of_a_host_atom": "Li, by 0.03 Å"}, "at_the_lowest_of_the_wall's_places": {"Nb in place of Ta": {"distances_to_the_nearest_counter_ions_Å": [1.89, 1.9, 1.92, 2.07, 2.08, 2.09], "Bader_charge": 2.9}, "furthest_move_of_a_host_atom": "Li, by 0.03 Å"}}, "from_the_last_filled_level_to_the_first_empty_one_on_the_k-mesh_deep_in_A_deep_in_B_and_at_the_lowest_place_eV": {"r²SCAN+rVV10": [4.17, 4.17, 4.14], "HSE06": [5.2, 5.2, 5.16], "with_the_walls_and_no_defect": {"r²SCAN+rVV10": 4.18, "HSE06": 5.21}}, "structure_in_r²SCAN+rVV10": {"about": "The atoms within 3.9 Å of the defect at the lowest of the wall's places, in Å from it.", "atoms": ["Nb 0.000 0.000 0.000", "O 0.943 1.504 -0.654", "O 0.933 -0.213 1.642", "O 0.941 -1.335 -1.003", "O -1.365 1.270 0.909", "O -1.354 0.125 -1.572", "O -1.362 -1.443 0.662", "Li -2.985 -0.023 -0.001", "Li -0.713 2.948 0.004", "Li -0.730 -1.517 -2.529", "Li -0.707 -1.488 2.558", "Li 1.590 1.432 -2.542", "Li 1.598 1.466 2.561", "Li 1.573 -2.975 -0.002", "O 0.931 3.086 1.568", "O 0.934 -2.921 1.908", "O 1.042 -0.206 -3.530", "Ta 2.246 -1.509 -2.569", "Ta 2.275 2.961 0.011", "O 3.219 1.615 1.008", "Ta -2.312 1.463 2.555", "Ta 2.278 -1.499 2.566", "Ta -2.313 -2.951 0.009", "O 3.227 -1.688 0.909", "Ta -2.347 1.442 -2.553", "O 3.245 0.019 -1.906", "O -1.342 2.973 -1.907", "O -1.361 0.137 3.552", "O -1.334 -3.182 -1.624", "Li 3.882 -0.002 0.003"]}, "run_times": ["r²SCAN+rVV10 relaxation of the unit cell in our DFT code, with starts or steps proposed by the learned potential PET-MAD, and its Berry phases (10 atoms): 64 s on 8 vCPUs (AMD EPYC).", "r²SCAN+rVV10 relaxations and elastic bands of a clean wall in our DFT code, with starts or steps proposed by the learned potential PET-MAD (110 atoms): 1,452 s on 8 vCPUs (AMD EPYC).", "r²SCAN+rVV10 single points in our DFT code, with a search for lower electronic states, 3 runs (110 to 220 atoms): 702 to 1,528 s each on 16 vCPUs (AMD EPYC, Intel Xeon).", "r²SCAN+rVV10 relaxations and elastic bands of the clean wall in the defect's cell, in our DFT code, with starts or steps proposed by the learned potential PET-MAD (220 atoms): 5,614 s on 32 vCPUs (Intel Xeon).", "r²SCAN+rVV10 relaxations of the defect with the wall at one place, in our DFT code, with starts or steps proposed by the learned potential PET-MAD, 6 runs (220 atoms): 254 to 524 s each on 16 vCPUs (AMD EPYC, Intel Xeon).", "r²SCAN+rVV10 relaxations in our DFT code, where the defect's forms at the wall's places differed, from each other's: 15 s on 16 vCPUs (Intel Xeon).", "r²SCAN+rVV10 elastic bands of one step of the wall, in our DFT code, with starts or steps proposed by the learned potential PET-MAD, 3 runs (220 atoms): 1,027 to 1,612 s each on 16 vCPUs (AMD EPYC).", "r²SCAN relaxation of the unit cell in our DFT code, with starts or steps proposed by the learned potential PET-MAD, and its Berry phases (10 atoms): 80 s on 8 vCPUs (AMD EPYC).", "r²SCAN single points in our DFT code, with a search for lower electronic states, 2 runs (220 atoms): 2,292 to 3,142 s each on 16 vCPUs (AMD EPYC 9755).", "PBEsol relaxation of the unit cell in our DFT code, with starts or steps proposed by the learned potential PET-MAD, and its Berry phases (10 atoms): 60 s on 8 vCPUs (AMD EPYC).", "PBEsol single points in our DFT code, with a search for lower electronic states, 2 runs (220 atoms): 362 to 534 s each on 16 vCPUs (AMD EPYC, AMD EPYC 9755).", "LDA relaxation of the unit cell in our DFT code, with starts or steps proposed by the learned potential PET-MAD, and its Berry phases (10 atoms): 52 s on 8 vCPUs (AMD EPYC).", "LDA single points in our DFT code, with a search for lower electronic states, 2 runs (220 atoms): 271 to 1,005 s each on 16 vCPUs (AMD EPYC, AMD EPYC 9755).", "HSE06 relaxation of the unit cell in our DFT code, with starts or steps proposed by the learned potential PET-MAD (10 atoms): 95 s on 8 vCPUs (AMD EPYC).", "HSE06 single points in our DFT code, with a search for lower electronic states (220 atoms): 123 s on one H100.", "HSE06 single points in our DFT code, with a search for lower electronic states (220 atoms): 11,470 s on 32 vCPUs (AMD EPYC 9755)."]}